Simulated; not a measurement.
{"formula": "La2RhIn6Sn2", "space_group": "P4/mmm", "property": "plasma frequency and Fermi velocity", "method": {"name": "r²SCAN", "program": "The DFT code and BoltzTraP2 26.3.1", "known_error": "In our tests on 28 metals, its plasma frequencies missed the measured ones by 13% in the median and were mostly too high, most of all in the magnets Fe and FeSn, at 1.7 and 2.6 times the measured."}, "notes": ["BoltzTraP2 interpolated the bands from 3360 irreducible k-points. The sums over the Fermi surface are at 300 K, without spin–orbit coupling. The plasma frequency is Drude's, unscreened. All electrons are taken to have one mean free path λ, which isn't calculated. Correlations that make electrons heavier are left out."], "structure": {"cell": {"a": 4.717, "c": 12.569}, "sites": [["La", "2g", 0, 0, 0.305], ["Rh", "1a", 0, 0, 0], ["In", "2e", 0, 0.5, 0.5], ["In", "4i", 0, 0.5, 0.1164], ["Sn", "2h", 0.5, 0.5, 0.3047]], "relaxed_in": "r²SCAN", "starting_structure": "a calculated one, made by putting other elements into a structure from the Materials Project or the Crystallography Open Database and relaxing it with the learned potential PET-OMat"}, "values": {"plasma_frequency_eV": 4.27, "rms_fermi_velocity_1e5_m_per_s": 6.43, "resistivity_times_mean_free_path_1e-16_ohm_m2": 18.7, "lowest_plasma_frequency_eV": 3.28, "highest_plasma_frequency_eV": 4.69, "resistivity_times_mean_free_path_along_best_axis_1e-16_ohm_m2": 15.9, "resistivity_times_mean_free_path_along_worst_axis_1e-16_ohm_m2": 28.3}, "ground_state": {"method": "r²SCAN", "program": "dft", "energy_above_hull_meV_per_atom": 2, "magnetic_order": "none"}, "notes_on_the_results": {"notes": ["The plasma frequency is 4.69 eV in the ab plane and 3.28 along c, with a root mean square of 4.27. On their own k-mesh, these sums have 0.43 states per eV and atom at the Fermi level.", "The resistivity times λ is 15.9 × 10⁻¹⁶ Ω m² in the ab plane and 28.3 along c, with a harmonic mean of 18.7."]}, "run_times": {"this_property": ["r²SCAN single point with band energies (11 atoms, 196 k-points, bands at 40 k-points): 23 s on 4 vCPUs (AMD EPYC).", "r²SCAN single point with band energies, 11 runs (11 atoms, 196 k-points): from 7 s (bands at 84 k-points) to 55 s (bands at 1,680 k-points) on 16 vCPUs, summing to 5.5 min.", "BoltzTraP2, band interpolation and Boltzmann transport, 5 runs (11 atoms, 6 bands): from 6 s (40 irreducible k-points) to 20 s (1,245 irreducible k-points) on 4 vCPUs (AMD EPYC), summing to 49 s.", "BoltzTraP2, band interpolation and Boltzmann transport (11 atoms, 6 bands, 3,360 irreducible k-points): 70 s on 32 vCPUs (AMD EPYC).", "Together these used 2.2 vCPU-hours."]}}